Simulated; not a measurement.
{"formula": "Re2C", "space_group": "P6_3/mmc", "property": "relaxed structure and ground state", "method": {"name": "BLYP", "program": "dft", "in_general": "The crystal is relaxed with density functional theory in a plane-wave PAW code, using BLYP, a GGA functional, with spin. DFT starts from a learned potential's guess (PET-MAD or PET-OMat) where that lies near the starting structure, and from the starting structure too where the guess goes far. A few collinear magnetic orders are tried wherever a moment survives, and the relaxation keeps the starting symmetry unless such an order lowers it. All this is at 0 K, for perfectly ordered crystals, without zero-point energy, spin–orbit coupling, a Hubbard U or long-range dispersion forces."}, "values": {"volume_Å3_per_atom": 12.13, "density_g_per_cm3": 17.55, "formation_energy_eV_per_atom": 0.047, "band_gap_eV": 0.0, "magnetic_order": "none"}, "structure": {"cell": {"a": 2.9, "c": 9.99}, "sites": [["Re", "4f", "1/3", "2/3", 0.6084], ["C", "2c", "1/3", "2/3", 0.25]], "relaxed_in": "BLYP", "starting_structure": "a calculated one from the Materials Project", "before_relaxation": {"space_group": "P6_3/mmc", "cell": {"a": 2.856, "c": 9.863}, "sites": [["Re", "4f", "1/3", "2/3", 0.6083], ["C", "2c", "1/3", "2/3", 0.25]]}}, "notes_on_the_results": {"notes": ["Relaxed Re₂C: space group P6_3/mmc, 6 atoms in the primitive cell, 12.13 Å³ per atom, 17.55 g/cm³", "Neighbours: Re has 3 C at 2.19 Å and 10 Re (3 at 2.74, 1 at 2.83 and 6 at 2.90 Å). C has 6 Re at 2.19 Å [CRe₆ trigonal prism].", "Formation energy: 0.047 eV per atom, from hcp Re (space group P6_3/mmc) and graphite (space group P6_3/mmc).", "Magnetism: no moments. No lower state came from starting with parallel spins.", "Band gap (BLYP): none, so it is a metal. The density of states at the Fermi level, averaged over about 0.1 eV, is 0.27 per eV per atom."]}, "run_times": {"this_calculation": ["BLYP single point, 5 runs (6 atoms): from 3 s (192 k-points, spin-polarised) to 6 s (1,445 k-points) on 4 vCPUs (AMD EPYC), summing to 22 s.", "BLYP relaxation, 2 runs (6 atoms): 7 s (1,445 k-points, 4 steps) and 8 s (676 k-points, 6 steps) on 4 vCPUs (AMD EPYC).", "BLYP single point with band energies (6 atoms, 784 k-points, bands at 248 k-points): 6 s on 4 vCPUs (AMD EPYC).", "Together these used 2.9 vCPU-minutes."]}}